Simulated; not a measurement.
{"formula": "SrRuRhGe2", "space_group": "I-4m2", "property": "Bader charges", "method": {"name": "r²SCAN, with Bader's analysis of the density", "program": "our DFT code", "known_error": "In our tests on over 100 crystals, our DFT code's and VASP's mean charges of an element differed by 0.01 e in the median, and by about 0.3 e at most, in perchlorates, where our DFT code's match a calculation with all the electrons."}, "notes": ["A Bader charge is not an oxidation state: in a salt it's usually smaller, and in an alloy it also counts how the atoms share the space.", "Our own script averages the atoms' charges, and gives any maximum of the density on a bond between two like atoms of a non-metal or metalloid to those atoms.", "Electrons between the atoms, as in an electride, count as an atom's unless the density has a maximum there."], "structure": {"cell": {"a": 4.256, "c": 10.57}, "sites": [["Sr", "2a", 0, 0, 0], ["Ru", "2c", 0, 0.5, 0.25], ["Rh", "2d", 0, 0.5, 0.75], ["Ge", "4e", 0, 0, 0.3621]], "relaxed_in": "r²SCAN", "starting_structure": "a calculated one from the Open Quantum Materials Database"}, "values": {"mean_charges_e": {"Sr": 1.41, "Ru": -0.49, "Rh": -0.66, "Ge": -0.13}, "mean_basin_volumes_Å3": {"Sr": 18.0, "Ru": 19.9, "Rh": 20.0, "Ge": 18.9}}, "ground_state": {"method": "r²SCAN", "program": "our DFT code", "energy_above_hull_meV_per_atom": 0, "magnetic_order": "none"}, "run_times": {"this_property": ["Our DFT code, r²SCAN single point with Bader charges (5 atoms, 864 k-points): 20 s on 4 vCPUs (AMD EPYC)."]}}